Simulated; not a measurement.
{"what": "the Hf 4f XPS line, atom by atom", "series": ["the Hf 4f line in this stack, by the atom's bonds and depth, with typical atoms of the commonest and the most unlike bondings"], "stack": "amorphous HfO₂ between TaN(001) electrodes", "model": "The clean cell has 301 atoms and an area of 126 Å², with sides of 11.2 and 11.2 Å. It repeats the electrode and the oxide with no vacuum, so it's a shorted capacitor with two interfaces, whose outer planes of metal are 18.6 Å apart. The electrode is 5 atomic planes of stoichiometric rock-salt TaN(001). It has r²SCAN's lattice. The oxide has its exact formula, with no further oxygen for the electrode. So thin a glass lies partly in layers along the electrodes. The learned potential PET-MAD melted the oxide and cooled it over 19 ps to its bulk's density, with springs that kept the electrode whole and the layers from mixing. r²SCAN took the lowest of 3 such stacks, moved oxygen between its faces and its middle to let out a frozen charge, tried 28 local disturbances on it (none of the last round lowered it by over 0.06 eV), and relaxed its atoms and period. It is one model, and a real interface has many structures. A barrier comes from a straight line through the oxide's inner potentials, extended towards the metal, though in a glass they can bend. ", "method": "XPS binding energies by ΔSCF in VASP 6.6.1, with plane waves to 420 eV and PAW potentials, in the meta-GGA r²SCAN, the meta-GGA LAK and the GGA PBEsol, each self-consistent. A binding energy is the total energy with one core electron taken from one atom, less the ground state's, with the atoms held. The valence electrons relax about the hole. The hole is spherical and has no spin, and the other core electrons are frozen, so there are no multiplets, spin–orbit splittings, satellites or widths. The structures were relaxed beforehand in our DFT code's r²SCAN. The runs have the one k-point (¼, ¼, 0), 0.2 eV of Gaussian smearing and no spin. The electron goes to the Fermi level, so the cell stays neutral. The hole's periodic images are removed by this study's own model of a Gaussian charge between grounded plates, with the oxide's calculated optical permittivity. The metal's electrons screen the hole, partly on its own atom, whose gain is counted in the bands within about 1 eV of the Fermi level. Holes are made only in the metal and within about 5.5 Å of it, since in so small a cell a further one and its images can pull the oxide's conduction band down to the Fermi level. The PAW files are Hf_sv_GW, N, O and Ta_sv_GW. Where mixing didn't settle, a run went on by direct minimisation, and any error from FEXCP is that first try's.", "known_errors": "Against measurements, this study's HSE06 values (r²SCAN's at metals) were off on average by 0.32 eV (28.4%) in 55 shifts of atoms at interfaces or defects (with the right sign in 50 of the 51 of 0.3 eV or more), 0.33 eV (12.1%) in 16 shifts between layers (with the right sign in 16 of the 16 of 0.3 eV or more) and 0.42 eV (42% of a typical shift of 1 eV) in 38 lines counted from another element's or from a metal's Fermi level. Our marks are 25% with nine right signs in ten for each of the first two groups, and 0.5 eV for the third. By those, the first misses. Without GeO₂'s values, whose miss led us to change Ge's PAW file, the first group was 0.29 eV (26.6%) off, and the first misses. 49 more measured values have no calculated one. A measured peak's assignment to a bonding is itself often inferred, and some were measured on another shell, as Ga's and Ge's 3d. As a test of the frozen core, HSE06's shifts between gas molecules were set against all-electron ΔSCF in PySCF: Hf 4f was, on average over 3 shifts, 0.29 eV (21%) too large. The oxide's binding energies include this model's interface dipole, and are probably too high: against 18 measurements, such stacks' barriers for electrons in our DFT code's HSE06 were 0.8 eV off on average (25%) with oxidised interfaces and 1.3 eV (42%) with stoichiometric ones, mostly too low. In r²SCAN, in two stacks on Ru, a 4 × 4 mesh of k-points lowered the metal's line by 0.12 to 0.13 eV, which can be most of a metal atom's shift, and six of the oxide's by up to 0.06 eV (6% of a shift of 1 eV). In four stacks, twice the area moved eight of the oxide's lines by −0.07 to +0.12 eV. It raised most those whose hole draws part of an electron into the oxide, as happens where the barrier is low. ", "notes": ["No value is given where the hole and its periodic images pull an empty level of the oxide down to the Fermi level, and so draw electrons from the metal, which sudden photoemission need not do. That is so in r²SCAN, LAK and PBEsol for Hf284 and Hf145.", "A hole within 3.5 Å of the metal can take much of an electron from it. Its value is then that of this well-screened state, which lies up to about 1 eV under the poorly screened one, may hold only part of the line's intensity, and doesn't count in a mean line. That is so in r²SCAN, LAK and PBEsol for Hf133, Hf269, Hf216 and Hf155."], "conventions": "A shift is positive where the binding energy is higher, and counts from a layer's mean line in the clean stack: Hf 4f from that of the amorphous HfO₂. A mean line is that of the layer's regular inner atoms, with their mean initial state and the mean screening of up to three of them. In the oxide they are those 3 to 5.5 Å from the metal, which screens them more than it would a thick film, and so unevenly that this zero is uncertain by a few tenths of an eV. A shift's initial-state part is that of the core's Kohn–Sham level in the ground state, and its final-state part is the rest, which comes from how the hole is screened. Each binding energy is calculated as a difference from the same line in a gas. A shift uses no measured value. Bader charges are our DFT code's, in r²SCAN, without the hole. Atoms keep their numbers in the clean stack. A depth counts from the plane that divides two layers, which an interface's own atoms can lie on either side of.", "mean_lines": [{"line": "Hf 4f", "layer": "amorphous HfO₂", "inner_atoms": 12, "of_which_a_hole_counts_in_the_mean": 0, "shift_eV": "the zero", "standard_deviation_of_their_initial_state_shifts_in_PBEsol_eV": 0.42}], "atoms_with_a_hole": [{"atom": "Hf269", "place": "2.3 Å into the amorphous HfO₂ from the electrode's outer plane at interface 1", "bonds_angstrom": {"O212": 2.022, "O199": 2.058, "O182": 2.112, "N120": 2.154, "O233": 2.301, "O256": 2.807}, "bader_charge": 2.23, "Hf 4f binding energy from the Fermi level, less that of gaseous HfF₄ from the vacuum, eV": {"r²SCAN": -9.06, "LAK": -8.94, "PBEsol": -8.97}, "its_gain_of_electrons_with_the_hole_in_r²SCAN": 0.58}, {"atom": "Hf196", "place": "2.7 Å into the amorphous HfO₂ from the electrode's outer plane at interface 1", "bonds_angstrom": {"O291": 2.165, "O260": 2.223, "O264": 2.234, "O261": 2.247, "O231": 2.261, "O295": 2.281, "O181": 2.319, "N106": 2.394}, "bader_charge": 2.32, "Hf 4f binding energy from the Fermi level, less that of gaseous HfF₄ from the vacuum, eV": {"r²SCAN": -8.7, "LAK": -8.54, "PBEsol": -8.62}, "its_gain_of_electrons_with_the_hole_in_r²SCAN": 0.04}, {"atom": "Hf133", "place": "3.5 Å into the amorphous HfO₂ from the electrode's outer plane at interface 1", "bonds_angstrom": {"O147": 1.984, "O208": 2.045, "O260": 2.092, "O261": 2.12, "O192": 2.174, "O270": 2.233, "O267": 2.619}, "bader_charge": 2.71, "Hf 4f binding energy from the Fermi level, less that of gaseous HfF₄ from the vacuum, eV": {"r²SCAN": -7.93, "LAK": -7.77, "PBEsol": -7.97}, "its_gain_of_electrons_with_the_hole_in_r²SCAN": 0.6}, {"atom": "Hf284", "place": "3.6 Å into the amorphous HfO₂ from the electrode's outer plane at interface 1", "bonds_angstrom": {"O161": 2.046, "O139": 2.063, "O231": 2.092, "O295": 2.198, "O258": 2.202, "O163": 2.292, "O212": 2.296}, "bader_charge": 2.73}, {"atom": "Hf145", "place": "4.8 Å into the amorphous HfO₂ from the electrode's outer plane at interface 2", "bonds_angstrom": {"O234": 2.005, "O255": 2.052, "O195": 2.065, "O175": 2.071, "O290": 2.125, "O158": 2.175}, "bader_charge": 2.64}, {"atom": "Hf216", "place": "2.8 Å into the amorphous HfO₂ from the electrode's outer plane at interface 2", "bonds_angstrom": {"O268": 2.007, "O173": 2.109, "O152": 2.123, "O204": 2.134, "O283": 2.221, "O168": 2.394, "N18": 2.632, "O160": 2.707}, "bader_charge": 2.67, "Hf 4f binding energy from the Fermi level, less that of gaseous HfF₄ from the vacuum, eV": {"r²SCAN": -7.73, "LAK": -7.56, "PBEsol": -7.77}, "its_gain_of_electrons_with_the_hole_in_r²SCAN": 0.59}, {"atom": "Hf155", "place": "2.3 Å into the amorphous HfO₂ from the electrode's outer plane at interface 2", "bonds_angstrom": {"O150": 2.016, "O160": 2.064, "O149": 2.076, "O168": 2.17, "O234": 2.298, "O173": 2.311, "N2": 2.364}, "bader_charge": 2.66, "Hf 4f binding energy from the Fermi level, less that of gaseous HfF₄ from the vacuum, eV": {"r²SCAN": -8.15, "LAK": -7.96, "PBEsol": -8.19}, "its_gain_of_electrons_with_the_hole_in_r²SCAN": 0.5}], "PBEsol's initial-state shifts of all the Hf atoms, with no hole": [{"layer": "amorphous HfO₂", "bonded_to": "five O and one N", "atoms": 5, "mean_eV": -0.37, "range_eV": [-0.47, -0.22]}, {"layer": "amorphous HfO₂", "bonded_to": "six O and one N", "atoms": 7, "mean_eV": -0.2, "range_eV": [-0.49, 0.2]}, {"layer": "amorphous HfO₂", "bonded_to": "seven O and one N", "atoms": 3, "mean_eV": 0.01, "range_eV": [-0.41, 0.34]}, {"layer": "amorphous HfO₂", "bonded_to": "five O", "atoms": 1, "mean_eV": -0.4}, {"layer": "amorphous HfO₂", "bonded_to": "six O", "atoms": 12, "mean_eV": -0.16, "range_eV": [-0.74, 0.34]}, {"layer": "amorphous HfO₂", "bonded_to": "seven O", "atoms": 26, "mean_eV": 0.0, "range_eV": [-0.53, 0.61]}, {"layer": "amorphous HfO₂", "bonded_to": "eight O", "atoms": 2, "mean_eV": 0.1, "range_eV": [0.0, 0.19]}, {"layer": "amorphous HfO₂", "bonded_to": "nine O", "atoms": 1, "mean_eV": 0.21}], "median minutes for one hole on 32 CPUs, with each functional starting from the last one's orbitals": {"PBEsol": 24.0, "r²SCAN": 10.4, "LAK": 14.9}, "run_times": ["single points of the ground state in VASP, in PBEsol, then r²SCAN, then LAK (301 atoms): 1,907 s on 32 vCPUs (AMD EPYC).", "single points with a core hole in VASP, in PBEsol, then r²SCAN, then LAK, 7 runs (301 atoms): 1,865 to 6,130 s each on 32 vCPUs (AMD EPYC, Intel Xeon)."]}